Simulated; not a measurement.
{"formula": "Ag2Te3S", "space_group": "Cc", "property": "electric field gradients and quadrupole couplings", "method": {"name": "r²SCAN+rVV10", "program": "dft", "known_error": "In our tests on 74 crystals, 83 quadrupole couplings of various elements lay typically 10% from the measured ones, and within 25% four times in five, though small ones can be far off."}, "notes": ["The gradients are for atoms at rest. Vzz is the tensor's principal value of largest size. A coupling is the size of eQVzz/h, for the isotope's tabulated quadrupole moment Q (Stone, IAEA, INDC(NDS)-0833, 2021). A site's number counts its element's sites in the structure's order.", "Spin–orbit coupling is left out, which can move the gradients at and beside Te. In our tests it moved some heavy elements' by next to nothing, and Bi's in Bi₂Se₃ by over half.", "The remaining notes are on the crystal's structure and ground state.", "r²SCAN+rVV10 puts Cu's and Ag's filled d levels too high, so such a compound's gap is typically 0.6 to 1.1 eV too narrow, and can close."], "caution": "Some of these results are doubtful; see the notes after them.", "structure": {"cell": {"a": 7.32, "b": 12.256, "c": 8.227, "beta": 122.02}, "sites": [["Ag", "4a", 0, 0.0078, 0], ["Ag", "4a", -0.0483, 0.34, 0.4839], ["Te", "4a", 0.4309, 0.3541, 0.2042], ["Te", "4a", 0.4284, 0.3169, 0.723], ["Te", "4a", 0.4632, 0.1508, 0.4978], ["S", "4a", 0.4258, 0.0025, 0.1638]], "relaxed_in": "r²SCAN+rVV10", "starting_structure": "a calculated one from the Open Quantum Materials Database"}, "values": {"sites": {"Ag1": {"Vzz_1e21_V_per_m2": 8.85, "asymmetry": 0.54}, "Ag2": {"Vzz_1e21_V_per_m2": -9.61, "asymmetry": 0.15}, "Te1": {"Vzz_1e21_V_per_m2": 43.1, "asymmetry": 0.19}, "Te2": {"Vzz_1e21_V_per_m2": 59.4, "asymmetry": 0.12}, "Te3": {"Vzz_1e21_V_per_m2": 19.5, "asymmetry": 0.9}, "S": {"Vzz_1e21_V_per_m2": 17.5, "asymmetry": 0.24, "Vzz_axis": "towards a neighbouring Te", "isotope": "33S", "quadrupole_coupling_size_MHz": 29.3, "highest_NQR_line_MHz": 14.8}}}, "ground_state": {"method": "r²SCAN+rVV10", "program": "dft", "energy_above_hull_meV_per_atom": 50, "magnetic_order": "none"}, "notes_on_the_results": {"notes": ["By Löwdin's projections, S's p orbital along the axis of Vzz holds 1.23 electrons, and the two across it 1.74 each on average. These counts move charge from anions to cations, so they compare only between sites with like neighbours, and to about 0.03 electron. In our tests such counts followed large changes of a gradient, but not always those of about 10%.", "Where the asymmetry is near 1, Vzz's sign and axis say little.", "The remaining notes are on the crystal's structure and ground state.", "The crystal's relaxation moved far from the starting structure."]}, "run_times": {"this_property": ["r²SCAN+rVV10 single point with electric field gradients (12 atoms, 135 k-points): 13 s on 16 vCPUs (AMD EPYC).", "r²SCAN+rVV10 single point (12 atoms, 135 k-points): 25 s on 16 vCPUs (AMD EPYC).", "Together these used 10 vCPU-minutes."]}}